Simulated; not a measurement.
{"material": "amorphous SiO₂/largely crystalline HfO₂ with an oxide layer of 75% Sr and 25% Eu", "family": "dipole layers between amorphous silica and largely crystalline hafnia", "design": {"dopant": "Eu", "codopant": "Sr", "share": 75}, "added_cations_1e14_per_cm2": {"Eu": 1.81, "Sr": 5.44}, "method": "Learned potentials made this structure. NEP89 quenched the two films, and PET-MAD relaxed them, and then, with every mass set to 25 u, melted the middle of the stack at 5000 K, held it at 3200 K for 4.5 ps, cooled it to 1400 K in 9 ps and then to 100 K, and relaxed it. r²SCAN in VASP at 420 eV (PAW, Γ point, dipole correction) then relaxed it for up to 12 steps, towards 0.12 eV/Å. Atoms tagged 0 stayed where the potentials put them, and those tagged 2 moved as one body. A threshold shift is the vacuum step of a blank, which is the same stack with a layer of HfO₂, less this stack's. The learned potential is poor for open 4f shells, so it melted Y in place of Eu, and only the DFT relaxation tells the two apart. There Eu is trivalent, with its 4f electrons held in the core, so their levels are left out of the gap. Our DFT code has no PAW file of Eu, Gd or Yb with 4f in the core, so VASP calculated these cells. The undoped ones are our DFT code's.", "check_against_measurements": "This method missed its check: for six elements, differences between mean shifts were 0.32 V off, where 0.25 was allowed and predicting no change gives 0.44. That supports a large change's direction, and not its size. The other quantities are unchecked. No measured shift was compared for Eu. Measured with Sr alone, in other stacks: the most negative of five caps of unknown dose (Kirsch et al., Applied Physics Letters, 2008), whose shifts were 0.25 to 0.6 V in size (Sivasubramani et al., VLSI Symposium 2007).", "limits": "There is no silicon channel, gate metal or fixed charge, and the layer was put at the interface by hand. The potentials have no explicit long-range electrostatics. PET-MAD's energies favour large dipoles more than r²SCAN's do, so it probably exaggerates differences between layers. The slab's free faces can set its gap. The melt's height is fixed by an assumed volume for each oxide, which the added thickness mostly repeats.", "note": "This is one small glass. Its step scatters from glass to glass by 0.6 to 1.2 V, depending on the layer, so only the mean of many is a prediction. A state's shares are of its weight inside VASP's PAW spheres, and another division would give other shares.", "zero_of_the_shifts": "The blank only adds HfO₂ to HfO₂, which should shift nothing, yet its vacuum step lies 0.26 ± 0.05 V from that of the stack with no layer, for an unknown cause. So the zero of these shifts is unsure by about that much, and those from the blank were mostly more negative than the measured ones.", "threshold_shift_of_all_cells_V": {"mean": -1.008, "standard_error": 0.083, "cells": 128, "mean_from_the_stack_with_no_layer": -0.743}, "r2SCAN": {"vacuum_step_hafnia_less_silica_eV": -1.14, "slab_gap_eV": 3.731, "highest_filled_state_shares": {"O": 0.9, "Si": 0.0, "Hf": 0.1, "Eu": 0.0, "Sr": 0.0}, "lowest_empty_state_shares": {"O": 0.21, "Si": 0.0, "Hf": 0.79, "Eu": 0.0, "Sr": 0.0}, "threshold_shift_V": -0.535, "largest_force_left_eV_per_angstrom": 0.094, "dopants": {"Eu": {"effective_coordination_number": 5.23, "oxygen_bond_angstrom": 2.285, "share_of_its_oxygens_on_Si": 0.6, "share_of_its_oxygens_on_Hf": 0.3}, "Sr": {"effective_coordination_number": 4.93, "oxygen_bond_angstrom": 2.526, "share_of_its_oxygens_on_Si": 0.48, "share_of_its_oxygens_on_Hf": 0.59}}, "Si_O_Si_bridges": 42, "oxygens_on_one_Si": 12, "O_O_bonds": 0}, "structure_from_the_learned_potentials": {"cell_angstrom": [10.5, 10.5, 29.0], "elements": "O O O Si O O O Si Si Si O O O O Si O O O O O O O O O O Si Si O O O Si Si O Si O O Si O O O Si Si Si O Si O O Si O O O O O O O O Si O Si O O Si Si O Si O Si Si O Si O O O Hf O O Hf O O Hf O O O Hf O O Hf Hf Hf O O Hf Hf O O O Hf Hf O O O O O O O Hf O Hf Hf Hf O O O O O O O Hf O O Hf O O Hf O Hf O O O Hf Hf O Hf O O O O O O O O Hf Hf O O O O Eu O O O Sr Sr O Sr O Eu Sr Sr Sr O", "tags": "10011101101011011000001010011010111000100000101001110010001011000011011122122111111212222111221121222212211112121222111122112111111121211222212111111111111111111", "positions_angstrom": [[8.683, 8.801, 14.493], [8.244, 7.063, 5.171], [1.873, 1.411, 6.99], [2.239, 4.63, 10.782], [1.926, 5.214, 12.288], [2.401, 6.025, 10.026], [1.326, 9.439, 7.259], [7.245, 6.266, 10.87], [10.284, 2.944, 9.564], [7.905, 9.722, 8.466], [7.767, 2.653, 12.016], [9.821, 8.393, 6.449], [8.567, 6.637, 11.634], [0.272, 0.376, 14.911], [4.308, 3.884, 6.379], [10.388, 2.808, 15.966], [5.881, 2.967, 10.126], [9.495, 9.501, 8.796], [7.973, 9.884, 5.256], [5.726, 4.216, 5.656], [7.394, 2.097, 5.523], [3.8, 10.243, 7.484], [9.927, 2.546, 13.434], [7.485, 3.846, 7.573], [7.367, 5.892, 9.29], [7.238, 3.66, 5.96], [0.405, 1.994, 6.74], [1.166, 3.635, 10.097], [6.544, 4.97, 11.651], [1.698, 5.361, 7.726], [6.148, 9.069, 11.096], [2.68, 9.256, 8.107], [3.649, 3.893, 10.608], [3.003, 9.328, 11.236], [9.912, 1.945, 10.745], [7.784, 0.582, 7.586], [1.443, 4.853, 6.196], [3.001, 4.612, 5.685], [5.336, 3.014, 12.928], [8.394, 4.509, 5.181], [8.338, 4.94, 8.43], [3.43, 1.327, 7.38], [1.965, 6.646, 8.665], [0.536, 7.417, 8.722], [7.125, 9.187, 14.117], [4.382, 4.26, 7.983], [9.271, 4.196, 9.506], [0.031, 8.687, 7.852], [7.431, 8.528, 7.428], [2.446, 9.564, 9.703], [4.624, 9.679, 11.168], [6.784, 9.424, 12.54], [0.649, 3.451, 6.103], [0.347, 5.81, 5.392], [6.997, 9.689, 9.825], [4.195, 2.248, 6.292], [9.213, 5.822, 5.707], [9.158, 5.789, 7.334], [6.301, 3.324, 11.695], [9.852, 1.128, 5.859], [2.886, 7.767, 11.694], [0.471, 1.962, 14.664], [8.248, 0.815, 6.032], [3.086, 7.684, 8.047], [8.273, 8.459, 6.012], [10.147, 2.132, 8.135], [2.2, 6.826, 12.83], [4.48, 3.286, 9.344], [3.798, 1.894, 8.852], [9.132, 1.787, 12.156], [0.741, 7.349, 13.264], [6.092, 7.444, 10.977], [9.2, 0.969, 21.553], [5.277, 9.806, 22.254], [7.368, 6.712, 20.844], [4.003, 2.663, 23.452], [5.476, 6.126, 21.941], [8.171, 9.545, 19.904], [9.602, 7.841, 21.285], [2.428, 4.098, 19.796], [3.248, 6.752, 14.044], [6.101, 3.771, 17.259], [3.414, 9.858, 19.068], [2.896, 7.689, 23.198], [1.976, 2.397, 14.355], [1.108, 4.339, 21.758], [5.37, 2.593, 21.911], [7.83, 0.926, 23.089], [0.438, 6.335, 21.741], [1.324, 1.181, 17.752], [7.176, 8.866, 17.32], [7.526, 0.927, 19.57], [2.656, 4.342, 23.061], [3.457, 9.644, 23.646], [8.94, 3.752, 21.22], [5.525, 9.05, 20.222], [0.038, 2.537, 22.018], [2.098, 0.677, 19.489], [6.075, 8.074, 22.743], [6.925, 5.914, 23.439], [3.862, 4.246, 21.416], [6.39, 4.312, 21.534], [6.248, 2.578, 19.798], [8.79, 9.447, 23.052], [1.202, 8.284, 22.288], [0.838, 6.409, 18.052], [10.054, 5.821, 19.792], [5.45, 9.926, 16.574], [5.355, 5.566, 17.853], [8.051, 7.548, 22.613], [1.221, 4.319, 18.129], [9.199, 2.596, 23.571], [4.819, 7.752, 17.693], [1.525, 2.672, 23.623], [1.626, 6.098, 23.502], [1.18, 0.68, 22.083], [0.577, 9.863, 19.702], [6.932, 8.145, 19.218], [8.861, 3.956, 18.117], [2.101, 6.242, 19.976], [10.287, 9.776, 21.49], [3.93, 7.716, 21.54], [7.295, 6.232, 18.21], [4.996, 2.357, 18.172], [6.214, 10.483, 23.829], [3.27, 7.396, 16.068], [5.06, 6.325, 19.77], [0.839, 2.519, 20.024], [9.847, 7.444, 17.329], [3.658, 7.923, 19.456], [10.453, 2.68, 18.039], [4.51, 5.775, 16.05], [7.962, 4.24, 22.936], [3.794, 9.28, 15.617], [6.493, 0.865, 21.525], [1.631, 6.133, 16.192], [6.125, 0.575, 18.225], [6.724, 2.679, 23.419], [9.355, 5.972, 22.949], [3.88, 0.867, 21.575], [4.081, 5.954, 23.46], [8.317, 5.007, 19.654], [2.755, 1.062, 23.222], [3.396, 2.278, 19.463], [9.09, 0.247, 12.451], [2.238, 7.841, 17.906], [3.83, 4.34, 18.319], [0.051, 9.477, 13.271], [6.524, 10.497, 14.943], [2.187, 10.169, 12.34], [8.979, 1.307, 18.294], [2.633, 3.991, 16.03], [7.854, 3.135, 15.773], [4.546, 1.378, 16.448], [9.725, 5.343, 13.144], [7.951, 5.336, 14.882], [8.078, 7.149, 16.083], [10.16, 9.838, 17.319], [5.59, 5.803, 13.796], [3.936, 1.007, 13.854], [6.309, 7.924, 14.756]]}, "structure_after_r2SCAN": {"cell_angstrom": [10.5, 10.5, 29.0], "elements": "O O O Si O O O Si Si Si O O O O Si O O O O O O O O O O Si Si O O O Si Si O Si O O Si O O O Si Si Si O Si O O Si O O O O O O O O Si O Si O O Si Si O Si O Si Si O Si O O O Hf O O Hf O O Hf O O O Hf O O Hf Hf Hf O O Hf Hf O O O Hf Hf O O O O O O O Hf O Hf Hf Hf O O O O O O O Hf O O Hf O O Hf O Hf O O O Hf Hf O Hf O O O O O O O O Hf Hf O O O O Eu O O O Sr Sr O Sr O Eu Sr Sr Sr O", "tags": "10011101101011011000001010011010111000100000101001110010001011000011011122122111111212222111221121222212211112121222111122112111111121211222212111111111111111111", "positions_angstrom": [[8.7, 8.831, 14.346], [8.244, 7.063, 5.171], [1.873, 1.411, 6.99], [2.252, 4.601, 10.764], [1.925, 5.212, 12.251], [2.44, 5.983, 9.992], [1.326, 9.439, 7.259], [7.226, 6.335, 10.779], [10.284, 2.942, 9.549], [7.905, 9.722, 8.466], [7.796, 2.741, 11.968], [9.821, 8.393, 6.449], [8.544, 6.774, 11.516], [0.285, 0.403, 14.744], [4.308, 3.884, 6.379], [10.45, 2.862, 15.772], [5.903, 2.972, 10.09], [9.495, 9.501, 8.796], [7.973, 9.884, 5.256], [5.726, 4.216, 5.656], [7.394, 2.097, 5.523], [3.8, 10.243, 7.484], [9.97, 2.55, 13.29], [7.485, 3.846, 7.573], [7.354, 5.93, 9.216], [7.238, 3.66, 5.96], [0.405, 1.994, 6.74], [1.166, 3.616, 10.091], [6.588, 5.01, 11.548], [1.698, 5.361, 7.726], [6.096, 9.078, 11.034], [2.68, 9.256, 8.107], [3.662, 3.867, 10.605], [2.957, 9.376, 11.181], [9.887, 1.905, 10.677], [7.784, 0.582, 7.586], [1.443, 4.853, 6.196], [3.001, 4.612, 5.685], [5.369, 3.103, 12.893], [8.394, 4.509, 5.181], [8.338, 4.94, 8.43], [3.43, 1.327, 7.38], [1.965, 6.646, 8.665], [0.536, 7.417, 8.722], [7.141, 9.234, 14.024], [4.382, 4.26, 7.983], [9.276, 4.21, 9.514], [0.031, 8.687, 7.852], [7.431, 8.528, 7.428], [2.386, 9.628, 9.666], [4.576, 9.672, 11.087], [6.714, 9.439, 12.47], [0.649, 3.451, 6.103], [0.347, 5.81, 5.392], [6.975, 9.702, 9.796], [4.195, 2.248, 6.292], [9.213, 5.822, 5.707], [9.158, 5.789, 7.334], [6.323, 3.377, 11.647], [9.852, 1.128, 5.859], [2.702, 7.819, 11.578], [0.53, 1.985, 14.499], [8.248, 0.815, 6.032], [3.086, 7.684, 8.047], [8.273, 8.459, 6.012], [10.147, 2.132, 8.135], [2.161, 6.834, 12.759], [4.49, 3.28, 9.334], [3.798, 1.894, 8.852], [9.102, 1.794, 12.082], [0.692, 7.278, 13.237], [6.027, 7.455, 10.899], [9.336, 0.997, 21.289], [5.412, 9.833, 21.99], [7.508, 6.734, 20.592], [4.138, 2.691, 23.188], [5.611, 6.154, 21.677], [8.274, 9.575, 19.678], [9.739, 7.873, 21.029], [2.539, 4.126, 19.562], [3.314, 6.836, 13.87], [6.195, 3.805, 17.041], [3.553, 9.926, 18.753], [3.032, 7.716, 22.934], [2.031, 2.408, 14.174], [1.244, 4.367, 21.495], [5.505, 2.62, 21.647], [7.965, 0.954, 22.826], [0.574, 6.363, 21.477], [1.385, 1.227, 17.474], [7.323, 8.914, 17.138], [7.616, 0.948, 19.345], [2.791, 4.37, 22.797], [3.592, 9.671, 23.383], [9.07, 3.774, 20.964], [5.644, 9.105, 19.955], [0.173, 2.565, 21.754], [2.196, 0.717, 19.171], [6.211, 8.102, 22.479], [7.06, 5.941, 23.175], [3.998, 4.274, 21.152], [6.526, 4.339, 21.27], [6.329, 2.588, 19.574], [8.926, 9.475, 22.788], [1.337, 8.311, 22.025], [0.988, 6.44, 17.851], [10.184, 5.833, 19.557], [5.525, 9.915, 16.456], [5.467, 5.588, 17.63], [8.187, 7.575, 22.349], [1.34, 4.351, 17.905], [9.334, 2.624, 23.307], [4.974, 7.84, 17.464], [1.66, 2.7, 23.36], [1.762, 6.125, 23.238], [1.316, 0.708, 21.819], [0.7, 9.901, 19.443], [7.056, 8.154, 18.997], [8.969, 4.022, 17.878], [2.222, 6.263, 19.76], [10.423, 9.804, 21.226], [4.065, 7.744, 21.276], [7.405, 6.252, 17.992], [5.089, 2.394, 17.947], [6.349, 10.511, 23.565], [3.385, 7.454, 15.884], [5.21, 6.4, 19.518], [0.95, 2.537, 19.77], [9.995, 7.473, 17.156], [3.813, 8.005, 19.222], [10.544, 2.743, 17.821], [4.603, 5.824, 15.864], [8.098, 4.267, 22.673], [3.868, 9.335, 15.429], [6.629, 0.892, 21.261], [1.759, 6.178, 15.997], [6.264, 0.652, 17.955], [6.859, 2.706, 23.156], [9.49, 6.0, 22.685], [4.015, 0.894, 21.312], [4.216, 5.982, 23.196], [8.442, 5.044, 19.427], [2.891, 1.09, 22.958], [3.473, 2.313, 19.207], [8.962, 0.265, 12.375], [2.404, 7.851, 17.71], [3.952, 4.384, 18.112], [0.035, 9.469, 13.083], [6.591, 10.555, 14.845], [2.194, 10.252, 12.284], [9.072, 1.389, 18.107], [2.748, 4.019, 15.802], [7.896, 3.09, 15.545], [4.577, 1.399, 16.285], [9.69, 5.281, 12.893], [7.979, 5.294, 14.626], [8.218, 7.105, 15.888], [10.133, 9.889, 17.115], [5.647, 5.854, 13.659], [3.971, 0.972, 13.803], [6.326, 7.981, 14.688]]}, "run_times": ["melt and quench of 2 cells with the learned potential PET-MAD, 64 runs (161 atoms): 1,931 to 5,747 s each on 4 vCPUs (AMD EPYC, Intel Xeon).", "r²SCAN relaxation in VASP, 128 runs (161 atoms): 1,063 to 5,224 s each on 16 vCPUs (AMD EPYC, Intel Xeon).", "HSE06 single point in VASP, 4 runs (161 atoms): 1,303 to 2,457 s each on 16 vCPUs (AMD EPYC, Intel Xeon)."]}